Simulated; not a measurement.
{"formula": "W2Rh9Ga", "space_group": "P4/mmm", "property": "optical response and colour of a metal", "method": {"name": "r²SCAN", "program": "dft", "known_error": "In our tests on 21 metals, its reflectance near 633 nm missed the measured one by 4 percentage points in the median, but by 19 to 28 in copper, TiN and AuAl₂, and in an earlier test by 38 in VN."}, "notes": ["The spectrum is that of independent particles, without local fields or spin–orbit coupling. The free electrons' damping isn't calculated, but taken as 0.1 eV. The transitions between bands are smeared by 0.1 eV, and their lifetimes, which would smooth peaks and dips, are left out.", "A reflectance is a flat surface's at normal incidence, and the colour is that of its mirror reflection in daylight. They and ε are means over polarisations. The film is free-standing and has that mean ε, and the sunlight is AM1.5G. The sphere is far smaller than the wavelength, and a value for a range is a mean over photon energy.", "The lowest plasmon is taken as the first energy at which ε₁ rises through zero with an ε₂ under 2, or under 5 if that zero is sharp."], "structure": {"cell": {"a": 3.826, "c": 11.481}, "sites": [["W", "2g", 0, 0, 0.327], ["Rh", "1c", 0.5, 0.5, 0], ["Rh", "2e", 0, 0.5, 0.5], ["Rh", "2h", 0.5, 0.5, 0.3354], ["Rh", "4i", 0, 0.5, 0.1706], ["Ga", "1a", 0, 0, 0]], "relaxed_in": "r²SCAN", "starting_structure": "a calculated one from the Alexandria database"}, "values": {"unscreened_plasma_energy_of_free_electrons_eV": 4.59, "least_unscreened_plasma_energy_over_polarisations_eV": 3.81, "polarisation_of_plasmon_and_onset": "across c", "lowest_plasmon_eV": null, "interband_onset_eV": null, "reflectance_percent": {"450 nm": 71, "550 nm": 69, "633 nm": 64, "650 nm": 63}, "permittivity_at_633_nm": {"ε1": 9.4, "ε2": 45}, "interband_ε2": {"0.5 eV": 43, "0.75 eV": 45, "1 eV": 57, "1.25 eV": 57, "1.5 eV": 54, "2 eV": 46, "3 eV": 26, "5 eV": 7.8}, "colour_CIELAB": {"L*": 86, "a*": -3, "b*": -3, "C*": 4}, "sunlight_absorbed_by_an_opaque_piece_percent": 33, "daylight_through_a_10_nm_film_percent": 7, "width_of_hyperbolic_range_eV": 0.0, "absorption_of_a_small_sphere_in_water_um2_per_um3": {"400 to 700 nm": 6.1, "700 to 1350 nm": 2.4}, "mean_interband_ε2_from_800_to_2500_nm": 52}, "ground_state": {"method": "r²SCAN", "program": "dft", "energy_above_hull_meV_per_atom": 0, "magnetic_order": "none"}, "notes_on_the_results": {"notes": ["The free electrons' plasma energy is 4.59 eV (4.9 across c and 3.8 along c). The plasmon is given for light polarised across c, where the crystal conducts best. That polarisation's ε₁ first rises through zero at 0.63 eV, but with an ε₂ of 50 that is too damped to count as a plasmon. That polarisation has no plasmon up to 24 eV.", "Up to 8 eV, the mean ε₂ of the transitions between bands has local peaks of 59 at 1.1 eV and 55 at 2.2 eV. For light polarised across c, the ε₂ of the transitions between bands is already over 1 at 0.3 eV, the lowest energy that is looked at, so no onset is given.", "At 633 nm, depending on the polarisation, it reflects 64% across c and 62% along c, a contrast of 3 points by the unrounded values.", "The absorption of a small sphere of it in water has no strong, clear peak between 0.5 and 5 eV, but rises to 54 μm² per μm³ by 5 eV. The sphere's plasmon needs ε₁ near −3.5 and a small ε₂."]}, "run_times": {"this_property": ["r²SCAN single point with independent-particle optics (12 atoms, 384 k-points, 192-point k-mesh for the optics, 207 bands, k·p interpolation between the k-points): 3.6 min on 4 vCPUs (AMD EPYC)."]}}